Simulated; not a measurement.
{"material": "amorphous Si₃N₄", "defect": "P in place of Si", "method": "These results are calculated by density functional theory, in the hybrid HSE06 unless a key names another functional. The film is modelled by 6 periodic cells, with no surface, which were chosen from 32 for a low energy, a wide gap and few dangling bonds. First learned NEP potentials quenched them from the melt at about 20 K/ps and a chosen density, with springs against gas molecules, and the learned PET-MAD-S 1.6 annealed those. r²SCAN then aged each by keeping whichever of over 100 local disturbances lowered it, and r²SCAN+rVV10 relaxed it to zero stress. Plain r²SCAN then relaxed its atoms once more. Each site is a random Si atom of a cell. The film only relaxes about the defect, and isn't melted or annealed with it, so an impurity that was there during growth may be bonded otherwise. Our plane-wave PAW DFT code relaxed each charge at fixed volume and spin, first in r²SCAN (500 eV) from distorted starts and from the neighbouring charges' structures, and then in HSE06 (450 eV) from the best of those, at Γ. Spin–orbit coupling and zero-point motion are left out. Charged cells have Kumagai and Oba's correction, and vertical levels that of Gake et al., both in our own code, with the film's dielectric constants from perturbation theory in r²SCAN, at Γ in one to three of its cells.", "known_error": "In our tests, mostly on vacancies, H and main-group guests in oxides and nitrides, a site's thermodynamic level in HSE06 moved by 0.05 eV in VASP at the same structures (root mean square), by 0.2 in a cell four times as large, and by 0.2 with 60% more starts, which moved a mean of six sites by 0.1. Most hardly moved, and a few by 1 eV or more. Those starts moved HSE06's vertical levels by 0.4 eV, and formation energies in both HSE06 and r²SCAN by 0.2, apart from two sites in Si₃N₄. Where we compared them, HSE06's gaps of such cells lay from about 1.5 eV under measured ones (SiO₂ and AlN) to about 1 over (Nb₂O₅), so whether a level near an edge is in a real film's gap isn't settled.", "check_against_measurements": "We found no measured level of an identified defect in an amorphous nitride. In HSE06, eleven vertical levels in amorphous oxides were 0.9 eV from measured absorption, photoemission and detrapping energies (root mean square), which misses our bar of 0.6, though an absorption also has the attraction that these leave out. The error in a change was 1.2 eV, against 2.1 for predicting none. HSE06's thermodynamic levels in two silicate glasses failed against redox potentials in melts: under 80% of pairs were in order, and changes were worse than predicting none. A melt compensates each charge and these cells don't, and the errors follow the defect's charge, by about 1 eV for each unit.", "definitions": "A level is the Fermi level at which two relaxed charges are equal in energy, whatever barrier lies between them. A vertical level keeps the atoms of its first charge, and has no attraction between electron and hole. Each method's edges are its own highest filled and lowest empty levels of the same cell with nothing added. They can be tail states, and they and the film's own traps can lie on the miscoordinated atoms that a fast quench leaves. U is the level at which a charge gains an electron less that at which it loses one. It is given only at sites where every carrier is on or beside the defect, and the spin on the P changes in both steps with no bond between anions made or broken, so its mean needn't be the difference of the mean levels. A carrier counts as spread if under about half of it lies in a sphere of 15 atoms' volume. So small a cell can't hold a shallow, hydrogen-like state. A state with no unpaired electron is spin-restricted. Each method has its own state of each charge, which is the lowest that it found, except that one with a spread carrier has to be 0.7 eV lower to count, and one with a carrier trapped elsewhere 0.5 eV. Charges that weren't tried can be lower, as the film itself can trap further carriers. A bond is any contact within 0.45 Å of the covalent radii's sum that no third atom bridges at over 80°. Formation energies have the Fermi level at the method's own valence edge, and exchange atoms with black P and Si. They leave out what the glass itself gained, where undoing the defect shows a gain. If the P held all the change, its formal valence would be the charge plus 4. An atom's spin or share is that in its Voronoi cell.", "charges_tried": ["+1", "0", "−1"], "site": "4 of 6", "place_angstrom": [8.53, 1.32, 7.27], "bonds_of_the_Si_that_was_there_in_r2scan": "N at 1.69, N at 1.72, N at 1.72, N at 1.79 Å", "the_host_cells_atoms_by_number_of_bonds_in_r2scan": {"N": {"2": 3, "3": 56, "4": 5}, "Si": {"4": 46, "5": 2}}, "structure_before_relaxing_made_from_the_r2scan_host": {"lattice_angstrom": [[10.895, -0.11, -0.23], [-0.111, 10.593, 0.037], [-0.231, 0.037, 10.568]], "positions_angstrom": {"N1": [8.18, 4.23, 0.93], "N2": [6.52, 0.1, 9.46], "N3": [7.82, 9.2, 4.79], "N4": [3.16, 2.53, 0.58], "N5": [0.16, 4.86, 8.09], "N6": [5.73, 0.32, 6.84], "N7": [5.23, 3.56, 2.25], "N8": [5.9, 0.13, 4.06], "N9": [1.57, 10.33, 7.78], "N10": [7.11, 6.58, 0.59], "N11": [5.29, 4.15, 7.15], "N12": [2.09, 9.65, 10.44], "N13": [7.27, 9.54, 2.02], "N14": [4.32, 7.58, 6.56], "N15": [3.23, 3.65, 5.17], "N16": [2.48, 4.24, 2.72], "N17": [7.47, 2.34, 8.16], "N18": [1.25, 0.19, 2.22], "N19": [9.86, 2.35, 6.88], "N20": [9.54, 6.27, 9.98], "N21": [8.59, 1.46, 0.4], "N22": [4.88, 6.47, 9.06], "N23": [1.02, 7.09, 6.51], "N24": [9.58, 3.28, 4.01], "N25": [4.81, 5.26, 4.49], "N26": [6.9, 1.74, 2.34], "N27": [1.92, 1.7, 6.45], "N28": [6.91, 8.38, 7.76], "N29": [8.71, 10.39, 7.96], "N30": [4.51, 9.2, 8.72], "N31": [4.66, 8.19, 0.63], "N32": [4.71, 6.1, 1.79], "N33": [8.92, 7.16, 2.11], "N34": [7.29, 5.13, 8.63], "N35": [2.18, 9.92, 4.8], "N36": [9.76, 3.53, 9.56], "N37": [10.87, 2.75, 1.55], "N38": [7.17, 5.26, 3.31], "N39": [8.37, 8.78, 10.25], "N40": [5.85, 2.62, 10.38], "N41": [7.79, 4.11, 5.99], "N42": [1.22, 1.8, 4.05], "N43": [1.27, 2.48, 8.97], "N44": [5.33, 8.03, 3.6], "N45": [9.33, 7.93, 6.5], "N46": [3.6, 4.05, 9.38], "N47": [-0.28, 8.82, 8.97], "N48": [2.66, 8.55, 2.48], "N49": [1.31, 4.8, 0.21], "N50": [10.42, 10.21, 5.78], "N51": [2.99, 6.85, 4.39], "N52": [9.47, 0.51, 3.03], "N53": [5.72, 2.46, 4.88], "N54": [2.82, 5.52, 7.28], "N55": [0.02, 5.5, 2.73], "N56": [2.38, 7.81, 8.79], "N57": [3.78, 1.49, 3.0], "N58": [8.13, 1.24, 5.53], "N59": [3.88, 1.31, 8.79], "N60": [9.49, 5.95, 4.81], "N61": [0.95, 4.51, 5.32], "N62": [0.29, 7.95, 4.06], "N63": [0.25, 8.2, 1.18], "N64": [6.75, 6.78, 5.57], "Si65": [7.53, 9.54, 8.91], "Si66": [2.08, 3.61, 10.06], "Si67": [6.29, 0.96, 5.51], "Si68": [5.5, 5.11, 2.94], "Si69": [5.27, 7.87, 7.98], "Si70": [10.62, 7.15, 2.35], "Si71": [8.03, 5.71, 1.96], "Si72": [4.94, 7.01, 5.02], "Si73": [5.34, 6.65, 0.23], "Si74": [1.35, 0.1, 6.06], "Si75": [7.65, 8.09, 6.18], "Si76": [7.79, 5.53, 4.99], "Si77": [4.2, 5.05, 8.19], "Si78": [5.13, 0.16, 8.33], "Si79": [10.46, 7.28, 5.35], "Si80": [6.63, 3.06, 1.33], "Si81": [-0.21, 3.17, 8.38], "Si82": [4.85, 3.74, 5.55], "Si83": [8.1, 0.59, 1.91], "Si84": [1.75, 2.88, 5.28], "Si85": [2.38, 0.58, 3.5], "Si86": [2.02, 8.28, 4.08], "Si87": [7.11, 1.65, 9.69], "Si88": [3.44, 8.7, 9.91], "Si89": [10.62, 5.05, 9.49], "Si90": [6.99, 3.97, 7.55], "Si91": [8.9, 2.9, 5.45], "Si92": [9.89, 9.35, 7.28], "Si93": [9.53, 2.9, 0.5], "Si94": [7.93, 5.56, 10.0], "Si95": [7.91, 8.21, 1.15], "Si96": [9.12, -0.08, 4.68], "Si97": [0.98, 4.37, 1.87], "Si98": [1.35, 9.15, 8.96], "Si99": [4.19, 7.75, 2.26], "Si100": [2.68, 7.22, 7.19], "Si101": [3.54, 2.98, 2.14], "Si102": [11.0, 1.32, 2.58], "Si103": [2.93, 5.1, 4.26], "Si104": [5.48, 1.63, 3.37], "Si105": [6.51, 9.3, 3.63], "Si106": [1.56, 9.36, 1.39], "Si107": [1.18, 5.39, 6.84], "Si108": [2.27, 1.35, 8.1], "Si109": [10.42, 4.69, 4.07], "Si110": [9.9, 7.98, 10.1], "Si111": [4.21, 2.55, 9.93], "P112": [8.53, 1.32, 7.27]}}, "gap_in_hse06_ev": 4.14, "gap_in_r2scan_ev": 3.26, "levels": [{"charges": "+1/0", "above_valence_edge_in_hse06_ev": 2.48, "below_conduction_edge_in_hse06_ev": 1.65, "above_valence_edge_in_r2scan_ev": 1.82, "notes_on_hse06": ["Here a carrier lies mainly on the film's atoms beyond the defect's first neighbours at charge 0, in a trap that the film has anyway or that the defect made."]}, {"charges": "0/−1", "above_valence_edge_in_hse06_ev": 2.31, "below_conduction_edge_in_hse06_ev": 1.83, "above_valence_edge_in_r2scan_ev": 2.02, "notes_on_hse06": ["Here a carrier lies mainly on the film's atoms beyond the defect's first neighbours at charge 0 and −1, in a trap that the film has anyway or that the defect made."]}, {"charges": "+1/−1", "above_valence_edge_in_hse06_ev": 2.4, "below_conduction_edge_in_hse06_ev": 1.74, "above_valence_edge_in_r2scan_ev": 1.92, "notes_on_hse06": ["Here a carrier lies mainly on the film's atoms beyond the defect's first neighbours at charge −1, in a trap that the film has anyway or that the defect made."]}], "states_in_hse06": [{"charge": "+1", "unpaired_electrons": 0, "lowest_of_the_charges_tried_at_fermi_levels": "below 2.40 eV", "formation_energy_in_r2scan_ev": 1.06, "correction_included_in_hse06_ev": 0.22, "bonds_of_the_added_P": "N at 1.62, N at 1.63, N at 1.64, N at 1.70 Å", "unpaired_electrons_tried_in_either_method": [0], "starts": {"HSE06": 1, "r²SCAN": 7}, "largest_force_ev_per_angstrom": 0.049}, {"charge": "0", "unpaired_electrons": 1, "carriers": "some trapped elsewhere in the film", "formation_energy_in_r2scan_ev": 2.89, "bonds_of_the_added_P": "N at 1.62, N at 1.63, N at 1.64, N at 1.71 Å", "atoms_with_most_spin": [{"atom": "Si80", "spin": 0.45, "from_the_added_atom_angstrom": 5.5, "bonds": "N at 1.70, N at 1.72, N at 1.76 Å"}, {"atom": "N1", "spin": 0.15, "from_the_added_atom_angstrom": 5.2, "bonds": "Si at 1.72, Si at 1.78, Si at 1.80 Å"}], "other_minima": [{"uncorrected_energy_over_this_in_hse06_ev": 1.08, "unpaired_electrons": 1, "carriers": "on or beside the defect"}], "unpaired_electrons_tried_in_either_method": [1], "starts": {"HSE06": 3, "r²SCAN": 13}, "largest_force_ev_per_angstrom": 0.032, "relaxed_positions_of_atoms_that_moved_over_0.15_angstrom": {"N1": [8.58, 4.46, 0.85], "N7": [5.07, 3.42, 2.44], "N20": [9.6, 6.35, 9.8], "Si80": [6.44, 3.11, 1.39], "Si101": [3.43, 2.9, 2.2]}}, {"charge": "−1", "unpaired_electrons": 0, "carriers": "some trapped elsewhere in the film", "lowest_of_the_charges_tried_at_fermi_levels": "above 2.40 eV", "formation_energy_in_r2scan_ev": 4.91, "correction_included_in_hse06_ev": 0.37, "bonds_of_the_added_P": "N at 1.62, N at 1.63, N at 1.64, N at 1.71 Å", "trapped_pairs": [{"what": "a pair of electrons", "mainly_on": [{"atom": "Si80", "share": 0.29, "from_the_added_atom_angstrom": 5.6, "bonds": "N at 1.75, N at 1.75, N at 1.80 Å"}, {"atom": "N1", "share": 0.12, "from_the_added_atom_angstrom": 5.2, "bonds": "Si at 1.72, Si at 1.75, Si at 1.79 Å"}]}], "other_minima": [{"uncorrected_energy_over_this_in_hse06_ev": 0.59, "unpaired_electrons": 0, "carriers": "on or beside the defect"}], "unpaired_electrons_tried_in_either_method": [0, 2], "starts": {"HSE06": 2, "r²SCAN": 20}, "largest_force_ev_per_angstrom": 0.029, "relaxed_positions_of_atoms_that_moved_over_0.15_angstrom": {"N1": [8.72, 4.51, 0.82], "N7": [4.99, 3.35, 2.5], "N20": [9.61, 6.38, 9.74], "N47": [-0.28, 8.98, 8.97], "N57": [3.7, 1.36, 3.03], "N61": [0.87, 4.41, 5.4], "Si68": [5.64, 4.96, 2.82], "Si80": [6.4, 3.24, 1.39], "Si101": [3.39, 2.85, 2.21], "Si103": [3.07, 5.11, 4.12]}}]}